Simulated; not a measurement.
{"conductor": "Ir (fcc)", "space_group": "Fm-3m (225)", "shape": "a free-standing wire along [111]", "atoms_in_the_bare_cut's_repeat": "Ir12", "nominal_diameter_nm_at_r²SCAN's_lattice": 0.57, "series": ["The wires of Ir (fcc) along [111]"], "about": "The ballistic conductance counts the channels that are open along the current, with the atoms at rest. It's the most that this perfect periodic structure could pass, with ideal contacts, and isn't a resistivity: a real line conducts far less once it's longer than a mean free path, and roughness can scatter its surface's states most.", "method": "Plane-wave PAW DFT in VASP, in r²SCAN, PBEsol and RPBE, at 450 eV, with the datasets Ir, about 11 Å of vacuum and no dipole correction. The structure is r²SCAN's, and in PBEsol and RPBE it's scaled evenly to that method's own bulk volume, without being relaxed again. The self-consistent run, which gives the work function, has a Gaussian smearing of 0.06 eV, and k-points that span 60 Å or more. In its fixed potential we took the bands and their slopes at 40 k-points in r²SCAN, on a mesh that is 4 times as fine near the Fermi level. Our own script then continued each level linearly across its cell of that mesh, found the chemical potential at 300 K, and averaged the number of open channels over the electrons' energies. The bulk's values are calculated likewise, along the same direction. The nominal diameter and cross-section are those of a cylinder that holds the conductor's atoms at the bulk's mean volume for an atom. The excess energy is at 0 K, over as much of the bulk crystal as its atoms make. 1 fΩ m² is 10⁻¹⁵ Ω m², and one quantum is 77.5 µS.", "structure_found_by": "Of the round cuts of about this diameter through the crystal, we took the one that breaks the fewest bonds for its girth, by a count of bonds and not by DFT. It keeps r²SCAN's bulk lattice along its axis, in the shortest repeat. PBEsol relaxed all its atoms, both as cut and from a shaken start with no symmetry. The shaken one ended no lower, to within 5 meV, so r²SCAN then relaxed the other. Longer repeats and other packings weren't searched, so it needn't be the lowest form, and a real wire might reconstruct or break up. r²SCAN's relaxation has 0.1 eV of smearing, and k-points that span 40 Å or more. With those it also tried a start with parallel moments and one with mixed signs. The cell is 0.172 eV lower with moments, so it was relaxed again with them, and the other methods start from those. Each method's final run also started from larger moments, whose state is taken, with no further relaxation, if it's over 3 meV lower. r²SCAN was also searched again with its final run's settings, from parallel and mixed moments, and the lowest settled state is taken if it's over 3 meV lower, in that method alone and with no further relaxation. Another magnetic order may be lower still.", "tests": "Our sums gave free electrons' exact conductance within 1% in one, two and three dimensions, but they can miscount at a node or a small gap, usually upwards, unless the mesh there is very fine. Several metals' bulk conductances are within about 1% of those that a second code, our DFT code, gave by another method, and CoSi's and CuAl2's within 3%. A finer mesh moved most tested bulks' by at most about 1%. In six wires, of Cu, Ru, Mo, NiAl, CoSi and NbAs, a cutoff of 600 eV, 5 Å more vacuum or denser k-points in the self-consistent run moved r²SCAN's conductance by at most 1.3%, its excess energy by 0.2% and its work function by 0.09 eV (2%). Two other settings matter more. ", "lab_check": "The conductance hasn't been checked against measurements. The work functions missed our check, on 24 clean faces of ten elements, in films of 1.5 nm or more, against Derry, Kern and Worth's recommended values (as arXiv:1902.07811 quotes them). On average r²SCAN's were 0.28 eV (5.9%) off, PBEsol's 0.20 eV (4.2%) and RPBE's 0.41 eV (8.7%), mostly too low, where our mark was 5%. Their changes between faces were 38 to 43% off, against a mark of 35%, though about 89% had the right sign.", "doubts": ["Some of these results are doubtful; see the notes after them."], "results": {"r²SCAN": {"ballistic_conductance_along": {"[111]": {"in_quanta_of_2e2_over_h": 2.13, "per_area_of_the_cross_section_per_fOhm_m2": 0.644, "the_bulk's_per_fOhm_m2": 1.89, "over_the_bulk's": 0.341, "quanta_with_the_chemical_potential_shifted_by_eV": {"-0.2": 1.03, "-0.1": 1.23, "+0.1": 3.02, "+0.2": 2.97}, "percent_in_the_up_spin": 48, "conductivity_over_the_bulk's_if_all_states_had_one_lifetime": 0.105}}, "density_of_states_at_the_chemical_potential_per_eV_and_atom_of_the_conductor": 0.95, "the_bulk's_density_of_states": 0.876, "work_function_eV": 5.0, "excess_energy_eV_per_atom": 2.021, "excess_energy_per_nominal_surface_J_m2": 3.24, "moments_in_the_atoms'_spheres_muB": {"least": -0.53, "most": 0.53, "sum": 1.0}}, "PBEsol": {"lengths_scaled_by": 0.9951, "ballistic_conductance_along": {"[111]": {"in_quanta_of_2e2_over_h": 2.32, "per_area_of_the_cross_section_per_fOhm_m2": 0.705, "the_bulk's_per_fOhm_m2": 1.93, "over_the_bulk's": 0.366, "quanta_with_the_chemical_potential_shifted_by_eV": {"-0.2": 2.45, "-0.1": 2.21, "+0.1": 3.53, "+0.2": 4.29}, "percent_in_the_up_spin": 44, "conductivity_over_the_bulk's_if_all_states_had_one_lifetime": 0.0881}}, "density_of_states_at_the_chemical_potential_per_eV_and_atom_of_the_conductor": 1.36, "the_bulk's_density_of_states": 0.895, "work_function_eV": 5.13, "excess_energy_eV_per_atom": 2.181, "excess_energy_per_nominal_surface_J_m2": 3.53, "moments_in_the_atoms'_spheres_muB": {"least": -0.19, "most": 0.18, "sum": 0.32}}, "RPBE": {"lengths_scaled_by": 1.0091, "ballistic_conductance_along": {"[111]": {"in_quanta_of_2e2_over_h": 1.9, "per_area_of_the_cross_section_per_fOhm_m2": 0.563, "the_bulk's_per_fOhm_m2": 1.88, "over_the_bulk's": 0.3, "quanta_with_the_chemical_potential_shifted_by_eV": {"-0.2": 2.2, "-0.1": 1.51, "+0.1": 3.04, "+0.2": 3.88}, "percent_in_the_up_spin": 41, "conductivity_over_the_bulk's_if_all_states_had_one_lifetime": 0.0677}}, "density_of_states_at_the_chemical_potential_per_eV_and_atom_of_the_conductor": 1.28, "the_bulk's_density_of_states": 0.967, "work_function_eV": 4.89, "excess_energy_eV_per_atom": 1.731, "excess_energy_per_nominal_surface_J_m2": 2.73, "moments_in_the_atoms'_spheres_muB": {"least": -0.32, "most": 0.32, "sum": 0.58}}, "PBEsol+SOC": {"no_result": "It's magnetic in PBEsol, and we added spin–orbit coupling only where there are no moments."}}, "agreement_on_the_conductance_per_area": {"[111]": {"range_across_methods_as_percent_of_their_mean": 22, "it_is": "below the bulk's in every method"}}, "inside_the_wire": {"about": "In r²SCAN. The shares of the conductance along [111] weigh each state by its projections on the atoms' spheres, which favour d orbitals.", "a_bond_joins_atoms_of_the_ideal_cut_within_A": 3.27, "percent_of_the_bulk's_bonds_lost": 46, "mean_change_in_a_bond's_length_percent": -3.0, "widest_distance_across_between_nuclei_A": 4.2, "percent_of_atoms_that_lost_a_bond": 100, "percent_of_the_conductance_on_those": 100}, "structure_in_r²SCAN": {"repeat_A": [[6.6725, 0.0, 0.0]], "currents'_directions": {"[111]": [1.0, 0.0, 0.0]}, "atoms_A": [["Ir", -0.006, 2.877, 6.217], ["Ir", 2.224, 5.036, 6.215], ["Ir", 4.455, 3.954, 8.083], ["Ir", 4.454, 3.94, 5.137], ["Ir", 2.224, 2.461, 7.702], ["Ir", 2.273, 2.591, 5.237], ["Ir", 4.396, 1.868, 6.475], ["Ir", -0.005, 5.421, 7.703], ["Ir", -0.053, 5.329, 5.226], ["Ir", 0.052, 3.226, 8.828], ["Ir", 4.501, 6.038, 6.455], ["Ir", 2.175, 4.66, 8.821]], "their_moments_muB": [0.34, -0.46, 0.34, 0.32, -0.34, -0.51, 0.26, 0.32, 0.5, 0.26, 0.5, -0.51]}, "notes_on_the_results": {"doubts": ["It has moments in r²SCAN, unlike the bulk in these runs. r²SCAN tends to overestimate a metal's moments, so they may be too large or spurious.", "The methods differ by over half on the largest moment, which is part of their spread.", "In PBEsol and RPBE the conductance changes by over half within 0.1 eV of the chemical potential, so a small error in the levels would move it much."]}, "run_times": ["r²SCAN relaxation of a bulk crystal, in VASP, 2 runs (1 atoms): 13 to 29 s each on 16 vCPUs (AMD EPYC).", "r²SCAN bands of a bulk crystal, in VASP (1 atoms): 200 s on 16 vCPUs (AMD EPYC).", "PBEsol relaxation of a bulk crystal, in VASP, 2 runs (1 atoms): 6 to 26 s each on 16 vCPUs (AMD EPYC).", "PBEsol bands of a bulk crystal, in VASP (1 atoms): 95 s on 16 vCPUs (AMD EPYC).", "RPBE relaxation of a bulk crystal, in VASP, 2 runs (1 atoms): 7 to 15 s each on 16 vCPUs (AMD EPYC).", "RPBE bands of a bulk crystal, in VASP (1 atoms): 379 s on 16 vCPUs (AMD EPYC).", "PBEsol bands with spin–orbit coupling of a bulk crystal, in VASP (1 atoms): 740 s on 16 vCPUs (AMD EPYC).", "PBEsol relaxation of a wire, in VASP, 2 runs (12 atoms): 148 to 151 s each on 32 vCPUs (AMD EPYC).", "r²SCAN relaxation of a wire, in VASP, 2 runs (12 atoms): 124 to 138 s each on 32 vCPUs (AMD EPYC).", "r²SCAN single point of a wire, in VASP, 5 runs (12 atoms): 167 to 826 s each on 32 vCPUs (AMD EPYC, Intel Xeon).", "r²SCAN relaxation of a wire, in VASP, which ended unfinished (12 atoms): 300 s on 32 vCPUs (AMD EPYC).", "r²SCAN bands of a wire, in VASP (12 atoms): 1,167 s on 32 vCPUs (AMD EPYC).", "r²SCAN single point of a bulk crystal, in VASP (1 atoms): 25 s on 16 vCPUs (AMD EPYC).", "PBEsol bands of a wire, in VASP (12 atoms): 576 s on 32 vCPUs (AMD EPYC).", "PBEsol single point of a wire, in VASP (12 atoms): 82 s on 32 vCPUs (AMD EPYC).", "PBEsol single point of a bulk crystal, in VASP (1 atoms): 21 s on 16 vCPUs (Intel Xeon).", "RPBE bands of a wire, in VASP (12 atoms): 517 s on 32 vCPUs (AMD EPYC).", "RPBE single point of a wire, in VASP (12 atoms): 72 s on 32 vCPUs (AMD EPYC).", "RPBE single point of a bulk crystal, in VASP (1 atoms): 10 s on 16 vCPUs (AMD EPYC)."]}